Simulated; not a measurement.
{"material": "amorphous Sb₃₄Ge₂₉Te₃₇", "nominal_atomic_percent": {"Ge": 29.0, "Sb": 34.0, "Te": 37.0}, "how_its_cells_were_made": "A learned potential (a NEP) cooled 6 melts of about 100 atoms (starting temperature 1200 K) at 0.7 K/ps, under 0.3 GPa, and another, PET-MAD, annealed them. VASP, in r²SCAN+rVV10 without spin, then relaxed each glass's atoms and volume at 0 K. The melts were cooled under a load, which was chosen to bring six trial glasses near their measured densities. So fast a quench leaves more disorder than a real glass has, and the composition may really crystallise or unmix.", "cell": "Number 4 of 6. One cell's values scatter about the glass's.", "atoms_in_the_cell": {"Ge": 29, "Sb": 34, "Te": 37}, "structure": {"method": "A learned potential's quench, last relaxed in r²SCAN+rVV10 by our DFT code.", "cubic_cell_side_angstrom": 14.683, "positions_angstrom": {"Ge": [[12.78, 7.47, 6.63], [3.26, 9.69, 7.22], [6.5, 9.71, 0.07], [1.72, 2.41, 3.98], [10.59, 4.62, 5.11], [12.3, 4.76, 13.78], [2.05, 1.28, 1.69], [0.18, 9.62, 14.62], [10.41, 0.19, 8.85], [9.56, 10.66, 2.82], [0.75, 4.5, 6.88], [5.35, 2.15, 3.85], [5.56, 12.05, 14.53], [3.28, 4.21, 6.93], [4.11, 0.32, 2.72], [5.48, 2.71, 10.24], [8.45, 6.79, 6.89], [12.35, 0.95, 11.47], [8.39, 0.04, 12.83], [1.3, 5.46, 0.79], [8.91, 1.4, 3.35], [1.42, 5.73, 12.91], [7.97, 13.99, 2.43], [0.6, 14.07, 2.49], [7.75, 10.21, 7.23], [11.9, 9.57, 7.73], [4.67, 6.12, 7.78], [5.51, 9.82, 6.16], [5.84, 14.04, 1.29]], "Sb": [[5.5, 11.12, 3.8], [11.38, 1.67, 2.39], [9.23, 3.67, 11.33], [2.49, 12.32, 7.84], [14.42, 4.19, 4.37], [4.07, 1.84, 7.98], [4.6, 14.01, 11.06], [7.96, 4.12, 5.38], [2.12, 0.92, 10.38], [3.7, 4.21, 4.29], [9.17, 7.02, 14.17], [1.63, 0.75, 6.21], [10.26, 9.61, 9.86], [11.18, 8.94, 0.49], [9.13, 12.03, 8.73], [4.86, 6.44, 2.01], [10.75, 6.69, 3.42], [1.1, 12.88, 10.46], [7.33, 3.39, 2.59], [13.42, 8.23, 11.17], [13.56, 7.28, 3.92], [5.95, 0.74, 6.03], [5.72, 6.28, 11.76], [0.24, 2.06, 13.01], [11.64, 13.42, 2.68], [11.21, 11.95, 6.65], [3.13, 2.32, 12.93], [0.39, 10.81, 5.28], [3.4, 11.44, 11.45], [1.84, 8.22, 5.33], [12.21, 2.44, 5.08], [8.77, 1.42, 6.06], [3.27, 4.69, 11.27], [3.95, 13.38, 4.87]], "Te": [[6.71, 4.88, 9.14], [6.91, 12.43, 12.32], [14.6, 2.28, 7.95], [9.48, 9.01, 5.55], [11.46, 2.64, 9.5], [4.58, 7.93, 14.21], [8.32, 9.5, 12.91], [2.97, 11.98, 14.2], [7.1, 4.54, 13.4], [6.42, 1.35, 14.45], [0.19, 6.77, 8.14], [11.07, 5.66, 7.53], [14.21, 4.4, 11.51], [14.22, 3.39, 0.78], [9.5, 12.72, 0.69], [8.0, 12.37, 4.52], [12.84, 13.81, 7.96], [5.21, 12.76, 8.59], [10.77, 2.31, 13.39], [10.6, 6.31, 11.84], [3.81, 8.1, 9.28], [10.69, 13.47, 11.23], [1.33, 8.39, 12.33], [12.58, 10.29, 13.07], [7.53, 8.83, 2.29], [3.67, 4.13, 0.78], [12.91, 10.06, 3.66], [1.96, 11.81, 3.12], [10.51, 4.75, 1.42], [13.97, 10.29, 9.33], [3.01, 8.52, 2.71], [13.55, 7.32, 0.67], [7.69, 1.15, 10.32], [7.82, 8.36, 9.17], [5.72, 7.23, 5.59], [13.58, 13.28, 0.65], [13.93, 14.17, 4.76]]}}, "density": {"method": "The volume that VASP's r²SCAN+rVV10 gave after the learned potential's quench.", "known_error": "It was about 4% under the measured density in 32 chalcogenide glasses and films.", "g_per_cm3": 5.75}, "thermal_conductivity": {"method": "Calculated by the harmonic theory of Allen and Feldman, in r²SCAN+rVV10 without spin, by our plane-wave PAW DFT code. That relaxed the cell's atoms again at its volume, to 0.003 eV/Å, and found its force constants by perturbation theory, at 300 eV and Γ. They were interpolated to 4×4×4 wavevectors. The long-ranged forces of the Born charges are left out in this cell, where the filled and empty levels at that k-point, which may be a defect's, lie within 0.5 eV, and the levels there are smeared by 0.05 eV. A mode's diffusivity sums its couplings to the others by the heat flux, and we gave that sum's delta function a Gaussian's standard deviation of 0.31 meV, which is four spacings of the lower half of the modes. The modes have Bose–Einstein statistics, and the structure is frozen at every temperature. Anharmonicity, the long free paths of sound waves, any electrons' heat and a film's interfaces are left out.", "known_error": "It usually reads low, and it failed its check on changes. For about 35 chalcogenide glasses and films at room temperature, it gave a median of about 0.75 of the measured value, and 0.6 to 1.15 for eight in ten. Most bulk selenides read about 0.7, as did Ge₂Sb₂Te₅, the best-measured film, while one laboratory's films and two Te-rich glasses mostly read high. It followed the changes among bulk Ge–Ga–Se glasses, but among like tellurides it did worse than assuming none. Other temperatures are unchecked, and many such glasses soften or crystallise below 600 K.", "at_300_k_w_per_m_k": 0.153, "along_x_y_and_z_at_300_k_w_per_m_k": [0.167, 0.162, 0.13], "by_temperature_w_per_m_k": {"100 K": 0.143, "150 K": 0.149, "200 K": 0.151, "250 K": 0.152, "300 K": 0.153, "400 K": 0.153, "500 K": 0.154, "600 K": 0.154}}, "run_times": ["r²SCAN+rVV10 relaxation, perturbation theory and Allen–Feldman sums in our DFT code (100 atoms): 924 s on 16 vCPUs (AMD EPYC)."]}